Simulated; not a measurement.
{"film": "amorphous In–Ga oxide (In:Ga = 1:1)", "defect": "one added O", "series": "Added O atoms in amorphous In–Ga oxide (In:Ga = 1:1), from site to site", "method": "Plane-wave PAW DFT in our DFT code, at the one k-point (¼, ¼, ¼) and at the film's own fixed lattice. r²SCAN found the structures, with the middle of a smooth cutoff at 330 eV in the searches and then at 540 eV. HSE06, DD-PBE0 and HISS are single points at those structures, at 510 eV. DD-PBE0 has 1/ε∞ = 0.275 of exact exchange, by the film's calculated ε∞, and HISS is a double range-separated hybrid. An even number of electrons was relaxed without spin, and then tested for a lower magnetic state in r²SCAN, but in the hybrids only at a peroxide's saddles with a narrow gap. \"HSE06, relaxed\" is no single point, but has each structure converged again in HSE06. At each charge DFT relaxed starting structures about the site. Where a first round of those gave a form of the wanted sort, with an even number of electrons, a learned potential proposed more. The lowest form of that sort was taken, which needn't be the lowest in the cell. Where hops were searched, it then settled, step by step, into any lower minimum that it reaches with its charge kept, either over less than 0.2 eV or, if that minimum is no hop away, by a way no higher than its lowest hop. The film wasn't annealed about it. At −2 the added O is an oxide ion like the rest, and is taken to be the one that is left over when all O are matched to the perfect film's sites by the least movement. At 0 two O are bonded, as a peroxide. The first starts lay within about 3.5 Å of the chosen O, and were followed wherever they relaxed to. The charge −1, which has one hole within 4.2 Å of the added O, was searched from their forms. A single hole counts as trapped if two atoms have at least 0.45 of its spin in r²SCAN, by Hirshfeld's moments. r²SCAN tends to spread a hole, and to distort the film too little about it. It may find none where a hybrid would, and the hybrids' single points may bind one too weakly. That, or a missed form, would make the correlation energy U too low. So a hole was also relaxed in HSE06 directly, with the metals pushed back from one O near the defect, and the spin set there. It began from r²SCAN's lowest minimum, or from the form with no hole, and r²SCAN's starts may include its result. In \"HSE06, relaxed\", levels and comparisons between sites take the lower of the two forms, unless that hole went over 4.2 Å away. Where it's over 0.1 eV the lower, those comparisons leave out the other methods' values that involve this charge, as a film's means always do. They leave out those values in every method where HSE06's hole didn't stay at the defect, and r²SCAN's lies over 0.2 eV above one that spread or went elsewhere. A formation energy has the Fermi level at the same method's conduction edge, counts O from ½O₂ at rest, and has Kumagai and Oba's correction for a charge's images. A level (q/q′) is the Fermi level at which those charges' lowest forms tie. Unless they say otherwise, levels are counted from the same method's conduction edge in the perfect cell, with its atoms at rest, so a positive one is in the band. The valence edge is that cell's highest filled level, and a level under it means that the holes would rather be in the band. Two charges' forms may lie at different places, and what is calculated from both then includes the energy of that move. The edges are from a 2×2×2 mesh through Γ. Electrons that spread over more than a quarter of the atoms are the band's, and give no value. Atoms' charges and spins, lengths and harmonic wavenumbers are r²SCAN's, the last with all but the defect's own atoms held. A free energy adds the ideal gases, those atoms' modes and an O₂'s spin states, less the chosen O's three modes for each O of the film that those atoms include or replace, and no other change in the film's vibrations or edges. To see whether the glass itself had relaxed, each of r²SCAN's forms was undone and relaxed, which can miss a gain. A form one hop away wasn't, and may include one. It's the end of a hop that was recorded, and others may end lower. In, Ga and Zn count as bonded to O, F or N within 2.65, 2.35 and 2.5 Å, and to Cl within 0.35 more. Two anions are bonded within 2.1 Å, or 2.3 with Cl. A metal's count of O leaves out an added O₂. Its bond to O is broken or made if it passes that length by 0.15 Å on both sides. Coordinates are in Å from the middle of the defect's anions, or from the O that has most of a lone hole, as are a form's distances to the chosen site and to other forms. The film's change leaves out any atom that is added or taken out, with its bonds.", "film's_making": "The film is modelled by 8 cubic, periodic and stoichiometric cells of 180 atoms, with no surface and no hydrogen of their own. A learned potential cooled each from a melt, at 10 K/ps from 1,900 to 700 K, at no pressure. r²SCAN relaxed the cells to zero pressure, though a cube keeps a shear stress of about 1 GPa, and aged them: it put a vacancy (neutral, and +2) or a proton at each O, or a hydride beside each metal atom, relaxed, undid that and relaxed again, and kept any form that was over 0.04 eV lower with no O–O or metal–metal bond. A wider search can still find lower ones. A sputtered or ALD film isn't made so, and its structure may differ.", "known_errors": "At 30 sites of ten such defects in three compositions, r²SCAN's search was repeated with up to twice the starts and other random shakes. Of their 55 forms, 51 kept their energy within 0.05 eV. The other four differed by 0.3 to 0.5 eV (20 to 35% of r²SCAN's mean gap), two each way, so a search can miss a lower form. In cells four times as large, relaxed again in r²SCAN at the lower cutoff and with no new search, 55 formation energies moved by 0.13 eV, and 39 levels by 0.12 (root mean squares; both about 9% of that gap). Those of charged added O, of two holes and of two trapped electrons moved by up to 0.5. At the same structures, 16 r²SCAN levels differed in VASP by 0.04 eV, and 47 formation energies by 0.08 (root mean squares; 3 and 6% of that gap). From each method's conduction edge, 27 two-electron levels of added O, and of N, F or Cl in an O's place, lay on average 0.60 eV higher in r²SCAN than in the RPA with G₀W₀'s edge, and 0.42 higher in HSE06 (20 and 14% of G₀W₀'s gap). DD-PBE0's and HISS's differed from the RPA's by 2 and 4% of it (root mean squares).", "lab_check": "No energy or level of this defect in an amorphous film was compared with a measurement, so those and their trends with composition are unchecked. We found no sound measured energy of a peroxide of In, Ga or Zn. In crystals, the enthalpies of making Li₂O₂, SrO₂ and BaO₂ from their metals' oxides and O₂ were compared with measured ones, at 298 K and with r²SCAN's harmonic modes. HSE06's were too high by 0.29 eV for each added O (a root mean square; 49% of their size), which misses our bar of 0.2 eV, DD-PBE0's by 49%, HISS's by 41% and r²SCAN's by 27%. HSE06's changes between metals were off by 17% of the measured changes, within our bar of 50%. HSE06's gap of amorphous InGaZnO₄ is 21% under measured ones, and DD-PBE0's and HISS's are 8 to 9% over.", "cell": {"atoms": "In36 Ga36 O108", "side_Å": 13.16, "film's_density_g/cm³": 6.02}, "site": "cell 8, site 73, an O that was chosen at random, apart from its cell's others", "cell's_gap_eV": {"r²SCAN": 1.48, "HSE06": 2.55, "DD-PBE0": 3.5, "HISS": 3.57, "HSE06, relaxed": 2.63}, "calculated_static_permittivity_in_the_correction": 12.9, "charges": [{"charge": "0", "starting_structures": "51", "it_is": "a peroxide ion", "bonds": ["O–O at 1.465 Å"], "its_anions": [{"atom": "O", "its_metals_(and_how_many_O_each_has)": "In at 2.26 Å (6 O), In at 2.31 Å (6 O), In at 2.41 Å (6 O)", "Bader_charge_e": -0.72}, {"atom": "O", "its_metals_(and_how_many_O_each_has)": "In at 2.16 Å (5 O), In at 2.30 Å (6 O)", "Bader_charge_e": -0.71}], "from_the_chosen_site_Å": 3.13, "film's_change": {"furthest_move": "In by 0.64 Å", "move_over_0.5_Å": "1 In", "bonds_broken": "1 In–O"}, "atoms_within_3.5_Å_xyz": "O 0.17 -0.13 0.70; O -0.17 0.13 -0.70; In -0.04 2.14 -1.47; In 0.39 -2.52 0.52; In 2.09 0.88 1.35; In -1.72 -0.58 1.95; O -1.57 -2.18 -0.15; In -2.25 -0.58 -1.38; O 2.66 0.40 -0.74; Ga 1.78 -0.63 -2.20; O 1.40 -2.22 -1.26; O -3.01 0.29 0.49; O -1.17 2.84 0.24; O 0.81 0.85 -2.89; O -0.54 -2.23 2.39; O -2.18 1.62 -1.99; Ga -0.86 2.57 2.02; O -1.13 1.07 3.03; O 1.57 -0.25 3.06", "its_own_atoms'_wavenumbers_cm⁻¹": [908, 493, 419, 308, 282, 254], "formation_energy_eV": {"r²SCAN": 0.88, "HSE06": 1.06, "DD-PBE0": 1.05, "HISS": 0.97, "HSE06, relaxed": 1.05}, "to_add_for_a_free_energy_eV": {"against": "0.2 bar of O₂"}}, {"charge": "−1", "starting_structures": "10, of which 7 trapped their charge on other atoms", "its_anions": [{"atom": "O", "its_metals_(and_how_many_O_each_has)": "Ga at 1.91 Å (5 O), Ga at 1.93 Å (5 O), In at 2.27 Å (6 O)", "Bader_charge_e": -1.06, "spin": 0.44}], "atoms_with_at_least_0.1_of_the_hole's_spin": [{"atom": "O", "its_metals_(and_how_many_O_each_has)": "Ga at 1.91 Å (5 O), Ga at 1.93 Å (5 O), In at 2.27 Å (6 O)", "Bader_charge_e": -1.06, "spin": 0.44, "is_the_defect's_own_atom": true}, {"atom": "O", "its_metals_(and_how_many_O_each_has)": "Ga at 1.94 Å (5 O), Ga at 1.98 Å (5 O), Ga at 2.01 Å (5 O)", "Bader_charge_e": -1.07, "spin": 0.42, "from_the_first_Å": 2.21, "is_the_defect's_own_atom": false}], "from_the_chosen_site_Å": 3.6, "film's_change": {"furthest_move": "O by 0.50 Å", "bonds_made": "1 Ga–O"}, "atoms_within_3.5_Å_xyz": "O 0.00 0.00 0.00; Ga -0.17 0.13 -1.89; Ga 1.53 -1.12 0.37; O 1.72 -0.15 -1.38; In 0.08 1.33 1.84; O 1.20 -0.53 2.16; O -2.05 0.74 -1.51; O -1.76 0.33 2.20; In -2.86 0.48 0.45; O -0.97 -1.44 -2.58; O -0.45 3.02 0.58; O 1.46 -2.91 0.14; O 2.25 1.76 1.75; O -0.07 1.64 -2.98", "formation_energy_eV": {"r²SCAN": 0.12, "HSE06": 0.43, "DD-PBE0": 0.05, "HISS": 0.16, "HSE06, relaxed": 0.39}, "of_which_the_images'_correction_in_r²SCAN_eV": 0.09, "the_hole_as_it_relaxed_in_HSE06_directly,_with_that_method's_lengths_and_spins": {"its_anions": [{"atom": "O", "its_metals_(and_how_many_O_each_has)": "Ga at 1.90 Å (5 O), Ga at 1.93 Å (5 O), In at 2.28 Å (6 O)", "spin": 0.49}], "atoms_with_at_least_0.1_of_the_hole's_spin": [{"atom": "O", "its_metals_(and_how_many_O_each_has)": "Ga at 1.90 Å (5 O), Ga at 1.93 Å (5 O), In at 2.28 Å (6 O)", "spin": 0.49, "is_the_defect's_own_atom": true}, {"atom": "O", "its_metals_(and_how_many_O_each_has)": "Ga at 1.94 Å (5 O), Ga at 1.98 Å (5 O), Ga at 2.01 Å (5 O)", "spin": 0.43, "from_the_first_Å": 2.16, "is_the_defect's_own_atom": false}], "from_the_chosen_site_Å": 3.63, "from_the_other_charges'_forms_Å": {"0": 5.9, "−2": 0.4}, "film's_change": {"furthest_move": "O by 0.48 Å", "bonds_made": "1 Ga–O"}, "formation_energy_eV": {"HSE06, relaxed": 0.39}}}, {"charge": "−2", "starting_structures": "39", "it_is": "an oxide ion", "its_anions": [{"atom": "O", "its_metals_(and_how_many_O_each_has)": "Ga at 1.91 Å (5 O), Ga at 2.00 Å (5 O), In at 2.26 Å (6 O), In at 2.38 Å (6 O)", "Bader_charge_e": -1.32}], "from_the_chosen_site_Å": 3.33, "film's_change": {"furthest_move": "O by 0.59 Å", "move_over_0.5_Å": "1 O", "bonds_made": "1 Ga–O"}, "atoms_within_3.5_Å_xyz": "O 0.00 0.00 0.00; Ga 0.17 0.28 -1.88; Ga 1.76 -0.93 0.19; In 0.42 1.42 1.71; In -2.30 0.52 0.37; O 2.05 0.03 -1.43; O 1.55 -0.40 2.03; O -1.78 0.88 -1.68; O -1.46 0.59 2.30; O -0.62 -1.29 -2.69; O -0.08 3.12 0.43; O 1.77 -2.76 0.02; O -1.17 -2.85 1.37; O -3.12 -1.20 -0.62", "its_own_atoms'_wavenumbers_cm⁻¹": [571, 473, 291], "formation_energy_eV": {"r²SCAN": -1.11, "HSE06": -1.13, "DD-PBE0": -1.94, "HISS": -1.97, "HSE06, relaxed": -1.2}, "of_which_the_images'_correction_in_r²SCAN_eV": 0.39, "to_add_for_a_free_energy_eV": {"against": "0.2 bar of O₂", "100 °C": 0.39, "250 °C": 0.54}}], "between_the_charges'_forms_in_r²SCAN_Å": {"0 and −1": 5.9, "0 and −2": 5.8, "−1 and −2": 0.4}, "levels_from_the_conduction_edge_eV": {"(0/−2)": {"r²SCAN": -0.99, "HSE06": -1.1, "DD-PBE0": -1.49, "HISS": -1.47, "HSE06, relaxed": -1.12}, "(0/−1)": {"r²SCAN": -0.75, "HSE06": -0.63, "DD-PBE0": -1.0, "HISS": -0.81, "HSE06, relaxed": -0.66}, "(−1/−2)": {"r²SCAN": -1.23, "HSE06": -1.56, "DD-PBE0": -1.99, "HISS": -2.13, "HSE06, relaxed": -1.59}}, "those_levels_over_the_valence_edge_eV": {"(0/−2)": {"r²SCAN": 0.49, "HSE06": 1.46, "DD-PBE0": 2.01, "HISS": 2.1, "HSE06, relaxed": 1.5}, "(0/−1)": {"r²SCAN": 0.72, "HSE06": 1.93, "DD-PBE0": 2.5, "HISS": 2.75, "HSE06, relaxed": 1.97}, "(−1/−2)": {"r²SCAN": 0.25, "HSE06": 0.99, "DD-PBE0": 1.51, "HISS": 1.44, "HSE06, relaxed": 1.04}}, "correlation_energy_U,_the_second_electron's_level_less_the_first's_eV": {"r²SCAN": -0.47, "HSE06": -0.94, "DD-PBE0": -0.99, "HISS": -1.32, "HSE06, relaxed": -0.93}, "stablest_of_these_charges_at_the_conduction_edge,_before_any_hop": {"r²SCAN": "−2", "HSE06": "−2", "DD-PBE0": "−2", "HISS": "−2", "HSE06, relaxed": "−2"}, "those_methods_agree_on_it": true, "notes": ["At charge 0, this is the form into which it settled while its hops were searched, 0.05 eV under the first search's lowest in r²SCAN.", "At charge −1, r²SCAN's search also reached a form that is 0.23 eV lower, but isn't counted, as it traps its charge on other atoms."], "note_on_the_runs": "A run of rough relaxations has up to four, with the time of all and the steps of the longest.", "run_times": ["rough r²SCAN relaxations of a search, in our DFT code, 38 runs (180 to 181 atoms): 133 to 1,324 s each on 4 vCPUs (AMD EPYC, Intel Xeon).", "relaxations with a learned potential, and not DFT, 2 runs (181 atoms): 7 to 8 s each on one shared H100.", "r²SCAN relaxation and single point, in our DFT code, 4 runs (181 atoms): 226 to 606 s each on 8 vCPUs (AMD EPYC, Intel Xeon).", "single points in HSE06, DD-PBE0, HISS, with the search for lower states, in our DFT code, 3 runs (181 atoms): 41 to 121 s each on one H100.", "HSE06 relaxation and single point, in our DFT code, 4 runs (181 atoms): 23 to 62 s each on one H100.", "r²SCAN force constants by finite differences, in our DFT code, 4 runs (180 to 181 atoms): 312 to 596 s each on 8 vCPUs (AMD EPYC, Intel Xeon).", "the molecule O₂ in each method, in our DFT code (2 atoms): 256 s on 8 vCPUs (AMD EPYC).", "single points in HSE06, DD-PBE0, HISS, with the search for lower states, in our DFT code (181 atoms): 1,688 s on 16 vCPUs (Intel Xeon).", "HSE06 relaxation and single point, in our DFT code (181 atoms): 530 s on 16 vCPUs (AMD EPYC).", "rough r²SCAN relaxations of a search, in our DFT code (180 atoms): 45 s on 8 vCPUs (AMD EPYC).", "r²SCAN relaxation and single point, in our DFT code (180 atoms): 12 s on one H200.", "single points in HSE06, DD-PBE0, HISS, with the search for lower states, in our DFT code (180 atoms): 46 s on one H200.", "HSE06 relaxation and single point, in our DFT code (180 atoms): 25 s on one H200.", "single points in r²SCAN, HSE06, DD-PBE0, HISS, with the search for lower states, in our DFT code (180 atoms): 130 s on one H200.", "single points in HSE06, with the search for lower states, in our DFT code (180 atoms): 44 s on one H200."]}